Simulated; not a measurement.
{"fragment": "HCOO", "formula": "CHO2", "covered_by": "hfac*, 2 in the cell, or 1.3 a nm²", "abbreviations": {"hfac": "hexafluoroacetylacetonate, C5HO2F6"}, "face": "Rh(111)", "about": "Part of a network of reactions for the thermal atomic layer deposition of Rh on itself. The slab was cut from the crystal at rev-vdW-DF2's lattice (a = 3.811 Å), and is 6.6 Å thick, with its lowest 50% of atoms held. In rev-vdW-DF2's tests of this slab with Cl, CO and an adatom, a finer k-mesh than the energies' moved an energy of adsorption by up to 0.01 eV (0.6%), a wider cell (where the site was the same) by 0.04 eV (2.1%), and more held layers by 0.06 eV (3.0%), where the percentages are of those energies' mean size. The clean slab has no moment in rev-vdW-DF2, but r²SCAN+rVV10 has a magnetic state that is 3 meV an atom lower, which isn't used.", "method": "Plane-wave PAW DFT in our DFT code. rev-vdW-DF2 made the structures and vibrations, from starts that learned potentials proposed, and r²SCAN+rVV10, optB88-vdW and RPBE are single points on those structures. optB88-vdW is close kin to rev-vdW-DF2, so their agreement shows little. RPBE has no dispersion, so it binds large fragments too weakly, to the slab and to each other. A star marks what is adsorbed. Energies are electronic, with no zero-point energy unless they say so. PET-MAD ran with D3 dispersion. The slab is Rh100, with its lowest 50 atoms held, in a cell of 1.57 nm² by 25 Å, with a dipole correction. Its k-mesh is 2×2 shifted for structures and 3×3 for energies, which are extrapolated from a Gaussian smearing of 0.2 eV. Each energy had a search for lower electronic states. rev-vdW-DF2's also tested for a magnet, and the other methods have spin only where it found one. In a bond or a structure the slab's atoms are marked (s) and the layer's (l), and z is from the slab's highest atom under the layer alone. Atoms count as bonded within 1.22 times the sum of their covalent radii plus 0.1 Å, and hollows of different stacking aren't told apart. Wavenumbers are with the slab held still, so by the reduced mass the stretch of a bond to one of its atoms is too low, by up to about half where that atom is much the lighter. The layer is held still too, so the stretch of a heavy atom's bond to one of its light atoms can be several times too low. The layer's copies are spectators, and whatever the equation names is added to them. Every structure has that same count, which stay whole on the slab but are arranged anew, and its energy is taken against the layer alone, as its own search arranged it, which needn't be the lowest way. What is added can squeeze the spectators into the rest of a small cell, which can cost more than on a wide face at this coverage. Only a metal atom that is added, bare or in a complex, may bond to spectators, and not if one of its ligands is their like. Any other bond to one counts as another species, and so as another step. Whether such a layer would form, or last at a process's temperature, isn't tested here.", "the_layer_alone_in_rev-vdW-DF2": {"copies_by_their_bonds": {"C to 1 Rh (×3); O to 1 Rh; O to 2 Rh": 2}}, "known_errors": ["Against 9 binding energies of H, O and small molecules on Ru, Rh and Ir, derived from measurements, the mean absolute error was 0.33 eV (29% of the mean size) in rev-vdW-DF2, 0.49 (43%) in r²SCAN+rVV10, 0.33 (29%) in optB88-vdW and 0.29 (25%) in RPBE. In rev-vdW-DF2, all of them were too strong. RPBE's error is mostly that of NH₃ and two alkanes, which it binds too weakly or not at all. In rev-vdW-DF2, 7 differences between them of over 0.2 eV (0.61 on average) were 25% off, and 100% had the right sign. So rev-vdW-DF2 missed our pass mark (0.2 eV and 25%, with differences under 50% off and 85% right in sign). Trends between faces are barely tested. No measured case had a halogen, a precursor or a large ligand, or was on Mo or a compound.", "That check is of clean faces. Among spectators only two values were checked, water's binding among O on Ru and CO's barrier to burning among O on Rh (with 0.44 of a layer, against the measured 0.5), and the mean absolute error was 0.18 eV (20% of the mean size) in rev-vdW-DF2, 0.33 (37%) in r²SCAN+rVV10, 0.18 (21%) in optB88-vdW and 0.27 (30%) in RPBE. These are too few for a pass.", "A lower arrangement may exist. A fragment that is no step's reactant has seldom had such a start.", "Of 161 random states and tops on covered faces, a search twice as long from another seed found one lower by over 0.1 eV for 29 (18%), by 1.12 eV at most, and only a higher one for 25. It found one for 1 of the 2 that had none.", "In 14 random cases with no spin in the narrower cells, VASP's r²SCAN+rVV10 gave the saddles' heights over their two ends within 0.008 eV of this program's on average (1.0% of their mean size), and 0.04 eV at worst."], "search": "The learned potential PET-MAD relaxed 69 starts, and then 32 changes to the lowest. Some were set aside, as it bonded to a spectator (1 start). Another learned potential relaxed the lowest again. DFT relaxed 4 of the proposed structures.", "reaction": "2 H2O(g) + CH4(g) → HCOO* + 3.5 H2(g)", "its_energy_eV": {"covered": {"rev-vdW-DF2": 1.01, "r²SCAN+rVV10": 1.04, "optB88-vdW": 0.84, "RPBE": 2.06, "range": "1.22 eV, 99% of their mean size (0.20 eV without RPBE)", "signs": "agree"}, "clean": {"rev-vdW-DF2": 1.13, "r²SCAN+rVV10": 1.17, "optB88-vdW": 0.98, "RPBE": 2.0}}, "rise_from_the_clean_face_eV": {"rev-vdW-DF2": -0.12, "r²SCAN+rVV10": -0.13, "optB88-vdW": -0.14, "RPBE": 0.06, "range": "0.20 eV, 178% of their mean size (0.02 eV without RPBE)", "signs": "differ, but only by RPBE's"}, "in_rev-vdW-DF2": {"bonded": "O to 1 Rh (×2)", "bonded_on_the_clean_face": "O to 1 Rh (×2)", "bonds_to_the_slab_Å": {"O1–Rh(s)": [2.07], "O4–Rh(s)": [2.07]}, "own_bonds_Å": {"O1–C2": 1.27, "C2–H3": 1.1, "C2–O4": 1.27}, "bader_charge_e": -0.45, "bader_charges_e": {"O1": -1.06, "C2": 1.58, "H3": 0.1, "O4": -1.07}, "work_function_eV": {"the_layer_alone": 5.93, "with_it": 5.78}, "wavenumbers_cm-1": "109 124 157 328 333 362 741 959 1291 1314 1472 2963", "to_the_nearest_spectators_Å": ["C2–O(l) 2.81", "O1–O(l) 3.03"], "structure_Å": "O1 0.00 0.00 1.88; C2 -1.14 -0.04 2.43; H3 -1.14 -0.01 3.54; O4 -2.28 -0.13 1.88; Rh(s) 0.23 0.02 -0.18; Rh(s) -2.47 0.00 -0.18; O(l) -1.38 2.69 1.79; O(l) 3.00 -0.40 1.79"}, "notes": ["Some of the clean face's values are from a cell of another width."], "run_times": ["a search for a fragment's layers with the learned potential PET-MAD (184 atoms): 4,902 s on 16 vCPUs (AMD EPYC).", "anneals by molecular dynamics, and relaxations with a learned potential, and not DFT (128 atoms): 99 s on one shared H100.", "relaxations with a learned potential, and not DFT, 2 runs (128 to 132 atoms): 2 s each on one shared H100.", "rev-vdW-DF2 relaxation of a slab in our DFT code, 8 runs (128 to 132 atoms): 212 to 428 s each on 16 vCPUs (AMD EPYC, Intel Xeon).", "rev-vdW-DF2 single point on a slab in our DFT code, with a search for lower electronic states, 4 runs (128 to 132 atoms): 104 to 3,457 s each on 16 vCPUs (AMD EPYC, Intel Xeon).", "a search for a fragment's poses with the learned potential PET-MAD (104 atoms): 677 s on 16 vCPUs (AMD EPYC).", "a search for a fragment's poses among spectators with the learned potential PET-MAD (132 atoms): 584 s on 16 vCPUs (Intel Xeon).", "r²SCAN+rVV10 single point on a slab in our DFT code, with a search for lower electronic states, 2 runs (128 to 132 atoms): 567 to 762 s each on 16 vCPUs (AMD EPYC, Intel Xeon).", "optB88-vdW single point on a slab in our DFT code, with a search for lower electronic states, 2 runs (128 to 132 atoms): 198 to 548 s each on 16 vCPUs (AMD EPYC, Intel Xeon).", "RPBE single point on a slab in our DFT code, with a search for lower electronic states, 2 runs (128 to 132 atoms): 91 to 97 s each on 16 vCPUs (AMD EPYC).", "rev-vdW-DF2 force constants of an adsorbate by finite differences in our DFT code (132 atoms): 1,871 s on 16 vCPUs (Intel Xeon)."]}